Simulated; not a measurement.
{"step": "Ir(cod)(Cp)* → Ir(Cp)* + cod*", "covered_by": "(Cp)*, 3 in the cell, or 1.6 a nm²", "abbreviations": {"cod": "1,5-cyclooctadiene, C8H12", "Cp": "cyclopentadienyl, C5H5"}, "face": "Ir(211)", "about": "Part of a network of reactions for the thermal atomic layer deposition of Ir on itself. The slab was cut from the crystal at rev-vdW-DF2's lattice (a = 3.859 Å), and is 8.5 Å thick, with its lowest 50% of atoms held. It has (111) terraces three atoms wide, between (100) steps. In rev-vdW-DF2's tests of this slab with Cl, CO and an adatom, a finer k-mesh than the energies' moved an energy of adsorption by up to 0.008 eV (0.4%), a wider cell (where the site was the same) by 0.009 eV (0.5%), and more held layers by 0.02 eV (1.2%), where the percentages are of those energies' mean size.", "method": "Plane-wave PAW DFT in our DFT code. rev-vdW-DF2 made the structures and vibrations, from starts that learned potentials proposed, and r²SCAN+rVV10, optB88-vdW and RPBE are single points on those structures. optB88-vdW is close kin to rev-vdW-DF2, so their agreement shows little. RPBE has no dispersion, so it binds large fragments too weakly, to the slab and to each other. A star marks what is adsorbed. Energies are electronic, with no zero-point energy unless they say so. PET-MAD ran with D3 dispersion. The slab is Ir120, with its lowest 60 atoms held, in a cell of 1.82 nm² by 27.5 Å, with a dipole correction. Its k-mesh is 2×2 shifted for structures and 2×2 shifted for energies, which are extrapolated from a Gaussian smearing of 0.2 eV. Each energy had a search for lower electronic states. rev-vdW-DF2's also tested for a magnet, and the other methods have spin only where it found one. In a bond or a structure the slab's atoms are marked (s) and the layer's (l), and z is from the slab's highest atom under the layer alone. Atoms count as bonded within 1.22 times the sum of their covalent radii plus 0.1 Å, and hollows of different stacking aren't told apart. Wavenumbers are with the slab held still, so by the reduced mass the stretch of a bond to one of its atoms is too low, by up to about half where that atom is much the lighter. The layer is held still too, so the stretch of a heavy atom's bond to one of its light atoms can be several times too low. The layer's copies are spectators, and whatever the equation names is added to them. Every structure has that same count, which stay whole on the slab but are arranged anew, and its energy is taken against the layer alone, as its own search arranged it, which needn't be the lowest way. What is added can squeeze the spectators into the rest of a small cell, which can cost more than on a wide face at this coverage. Only a metal atom that is added, bare or in a complex, may bond to spectators, and not if one of its ligands is their like. Any other bond to one counts as another species, and so as another step. Whether such a layer would form, or last at a process's temperature, isn't tested here. Each reactant and product is at its lowest found, in a cell of its own with the whole layer. But Ir(cod)(Cp)* was sought by landing the free molecule, so a lower form may lie behind a barrier. A path may pass through such a form, and the values still count from the given one.", "the_layer_alone_in_rev-vdW-DF2": {"copies_by_their_bonds": {"C to 1 Ir (×5)": 3}}, "search": "The learned potential PET-MAD began 64 scans, and refined the lowest. Another search began from a low pose of Ir(cod)(Cp)* that DFT had relaxed. DFT tried only the lowest few paths, and a lower one may exist. Moves between sites, of the spectators too, are taken to be faster than the step.", "known_errors": ["Against 15 barriers of small molecules on Ru, Rh, Ir and NiAl, derived from measurements (three are those of functionals that match molecular beams, one of them RPBE), the mean absolute error was 0.41 eV (46% of the mean size) in rev-vdW-DF2, 0.50 (55%) in r²SCAN+rVV10, 0.35 (39%) in optB88-vdW and 0.16 (18%) in RPBE. On average rev-vdW-DF2 put the 7 from the gas 0.56 eV (77%) too low, the 5 splittings on the surface 0.29 eV (31%) too low and the 3 recombinations 0.28 eV (22%) too high. In rev-vdW-DF2, 29 differences between them of over 0.2 eV (0.87 on average) were 58% off, and 86% had the right sign. So rev-vdW-DF2 missed our pass mark (0.2 eV and 25%, with differences under 50% off and 85% right in sign). RPBE met it. Trends between faces are barely tested. No measured case had a halogen, a precursor or a large ligand, or was on Mo or a silicide.", "In all 26 whole reactions that were checked against tabulated enthalpies (of metal halides, carbonyls and RuO₄), all four methods put the way from the gaseous precursor to the film too far uphill, by a mean 1.6 to 1.9 eV a molecule (47% to 57% of the mean size). Their spread doesn't show this error, and how it's shared among the steps is unknown.", "That check is of clean faces. Among spectators only two values were checked, water's binding among O on Ru and CO's barrier to burning among O on Rh (with 0.44 of a layer, against the measured 0.5), and the mean absolute error was 0.18 eV (20% of the mean size) in rev-vdW-DF2, 0.33 (37%) in r²SCAN+rVV10, 0.18 (21%) in optB88-vdW and 0.27 (30%) in RPBE. These are too few for a pass.", "A lower arrangement may exist. A fragment that is no step's reactant has seldom had such a start.", "Of 161 random states and tops on covered faces, a search twice as long from another seed found one lower by over 0.1 eV for 29 (18%), by 1.12 eV at most, and only a higher one for 25. It found one for 1 of the 2 that had none.", "In 14 random cases with no spin in the narrower cells, VASP's r²SCAN+rVV10 gave the saddles' heights over their two ends within 0.008 eV of this program's on average (1.0% of their mean size), and 0.04 eV at worst."], "outcome": "On the lowest proposed path DFT couldn't converge this step's saddle, so the barrier is only an estimate, which may be too high or too low. The top is no stationary point: DFT relaxed it with its reacting coordinates held where PET-MAD's path was highest, and with springs on any other bond within the adsorbate that was about to part. ", "top_above_the_reactants_eV": {"clean": {"rev-vdW-DF2": 0.48, "r²SCAN+rVV10": 0.44, "optB88-vdW": 0.54, "RPBE": 0.25}}, "top_above_the_free_molecule_eV": {"clean": {"rev-vdW-DF2": -3.76, "r²SCAN+rVV10": -4.5, "optB88-vdW": -3.51, "RPBE": -0.61}}, "in_rev-vdW-DF2": {"apart": {"Ir(cod)(Cp)*": "Ir to 3 Ir; C to 1 Ir (×4)"}, "at_the_top": {"bonds_to_the_slab_Å": {"Ir1–Ir(s)": [2.56, 2.69], "C4–Ir(s)": [2.18], "C12–Ir(s)": [2.15]}, "own_bonds_Å": {"Ir1–C2": 2.11, "C2–C4": 1.51, "C4–C6": 1.52, "C6–C9": 1.53, "C9–C12": 1.52, "Ir1–C14": 2.19, "C12–C14": 1.55, "C14–C16": 1.53, "C2–C19": 1.55, "C16–C19": 1.54, "Ir1–C22": 2.29, "Ir1–C24": 2.36, "C22–C24": 1.42, "Ir1–C26": 2.35, "C24–C26": 1.42, "Ir1–C28": 2.29, "C26–C28": 1.44, "Ir1–C30": 2.28, "C22–C30": 1.44, "C28–C30": 1.42}, "bader_charge_e": -0.14, "bader_charges_e": {"Ir1": 0.42, "C2": -0.07, "C4": -0.09, "C6": 0.02, "C9": 0.03, "C12": -0.1, "C14": -0.12, "C16": 0.05, "C19": 0.04, "C22": -0.1, "C24": -0.09, "C26": -0.09, "C28": -0.09, "C30": -0.09}, "work_function_eV": {"the_layer_alone": 4.24, "with_it": 3.8}, "wavenumbers_cm-1": "45 62 75 107 119 124 138 150 191 234 250 260 272 283 311 313 349 358 397 444 525 533 541 564 618 636 703 756 769 783 785 806 807 810 815 816 848 869 871 906 939 941 982 988 995 1003 1019 1037 1040 1044 1046 1066 1107 1109 1112 1138 1153 1177 1212 1220 1230 1237 1248 1263 1288 1295 1310 1323 1337 1343 1394 1404 1412 1423 1433 1453 2563 2639 2854 2888 2890 2912 2929 2941 2944 2966 2968 2981 3004 3070 3135 3150 3164", "to_the_nearest_spectators_Å": ["H15–H(l) 1.66", "H13–H(l) 2.01", "H23–H(l) 2.34"]}}, "notes": ["On the clean face, the Ir–C distance is already 2.70 Å in the minimum before the saddle, which is past what counts as a bond.", "The two faces' tops are bound in unlike ways, so their difference includes a change of path."], "doubts": ["The barrier to getting through the layer from the gas has no estimate here, and may be what limits this step.", "Some of these results are doubtful; see the notes after them."], "notes_on_the_results": {"doubts": ["Ir(cod)(Cp)* has a ring that lies on the surface, and holds its Ir by only one carbon, so it's well on the way to splitting.", "Ir(cod)(Cp)* on the clean face has a ring that lies on the slab, and holds its Ir by only one carbon, so it's well on the way to splitting."]}, "run_times": ["a search for a fragment's layers with the learned potential PET-MAD (220 atoms): 7,544 s on 16 vCPUs (AMD EPYC).", "anneals by molecular dynamics, and relaxations with a learned potential, and not DFT (150 atoms): 92 s on one shared H100.", "relaxations with a learned potential, and not DFT (150 atoms): 2 s on one shared H100.", "rev-vdW-DF2 relaxation of a slab in our DFT code, 4 runs (150 atoms): 554 to 1,380 s each on 16 vCPUs (AMD EPYC).", "rev-vdW-DF2 single point on a slab in our DFT code, with a search for lower electronic states, 3 runs (150 to 181 atoms): 99 to 1,086 s each on 16 vCPUs (AMD EPYC, Intel Xeon).", "a search for a fragment's poses with the learned potential PET-MAD (151 atoms): 768 s on 16 vCPUs (AMD EPYC).", "a search for a step's saddles with the learned potential PET-MAD, 3 runs (151 to 181 atoms): 7,582 to 9,566 s each on 16 vCPUs (AMD EPYC, Intel Xeon).", "a search for a fragment's poses among spectators with the learned potential PET-MAD (181 atoms): 649 s on 16 vCPUs (AMD EPYC).", "rev-vdW-DF2 search for a saddle and its ends in our DFT code, with the learned potential PET-MAD choosing the steps, 2 runs (181 atoms): 16,624 to 17,775 s each on 16 vCPUs (AMD EPYC, Intel Xeon).", "r²SCAN+rVV10 single point on a slab in our DFT code, with a search for lower electronic states, 2 runs (150 to 181 atoms): 309 to 718 s each on 16 vCPUs (AMD EPYC, Intel Xeon).", "optB88-vdW single point on a slab in our DFT code, with a search for lower electronic states, 2 runs (150 to 181 atoms): 197 to 440 s each on 16 vCPUs (AMD EPYC, Intel Xeon).", "RPBE single point on a slab in our DFT code, with a search for lower electronic states, 2 runs (150 to 181 atoms): 93 to 123 s each on 16 vCPUs (AMD EPYC).", "rev-vdW-DF2 relaxation of a held top in our DFT code, with the learned potential PET-MAD choosing the steps (181 atoms): 688 s on 16 vCPUs (Intel Xeon).", "rev-vdW-DF2 force constants of an adsorbate by finite differences in our DFT code, 6 runs (181 atoms): 1,413 to 2,773 s each on 16 vCPUs (AMD EPYC, Intel Xeon)."]}